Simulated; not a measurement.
{"material": "amorphous SiO₂/largely crystalline HfO₂ with an oxide layer of 75% Rb and 25% U", "family": "dipole layers between amorphous silica and largely crystalline hafnia", "design": {"dopant": "Rb", "codopant": "U", "share": 25}, "added_cations_1e14_per_cm2": {"Rb": 5.44, "U": 1.81}, "method": "Learned potentials made this structure. NEP89 quenched the two films, and PET-MAD relaxed them, and then, with every mass set to 25 u, melted the middle of the stack at 5000 K, held it at 3200 K for 4.5 ps, cooled it to 1400 K in 9 ps and then to 100 K, and relaxed it. r²SCAN at 500 eV (PAW, Γ point, dipole correction) then relaxed it for up to 12 steps, towards 0.12 eV/Å. Atoms tagged 0 stayed where the potentials put them, and those tagged 2 moved as one body. The undoped stacks' and crystalline oxides' values were calculated beforehand in the DFT code, with the same PAW files. A threshold shift is the vacuum step of a blank, which is the same stack with a layer of HfO₂, less this stack's.", "check_against_measurements": "This method missed its check: for six elements, differences between mean shifts were 0.32 V off, where 0.25 was allowed and predicting no change gives 0.44. That supports a large change's direction, and not its size. The other quantities are unchecked. No measured shift was compared for Rb. No measured shift was compared for U.", "limits": "There is no silicon channel, gate metal or fixed charge, and the layer was put at the interface by hand. The potentials have no explicit long-range electrostatics. PET-MAD's energies favour large dipoles more than r²SCAN's do, so it probably exaggerates differences between layers. The slab's free faces can set its gap. The melt's height is fixed by an assumed volume for each oxide, which the added thickness mostly repeats.", "note": "This is one small glass. Its step scatters from glass to glass by 0.6 to 1.2 V, depending on the layer, so only the mean of many is a prediction. A state's shares are as the DFT code divides it among the atoms, and another division would give other shares.", "zero_of_the_shifts": "The blank only adds HfO₂ to HfO₂, which should shift nothing, yet its vacuum step lies 0.26 ± 0.05 V from that of the stack with no layer, for an unknown cause. So the zero of these shifts is unsure by about that much, and those from the blank were mostly more negative than the measured ones.", "threshold_shift_of_all_cells_V": {"mean": -1.321, "standard_error": 0.109, "cells": 113, "mean_from_the_stack_with_no_layer": -1.048}, "r2SCAN": {"vacuum_step_hafnia_less_silica_eV": 0.847, "slab_gap_eV": 1.24, "highest_filled_state_shares": {"O": 0.95, "Si": 0.0, "Hf": 0.05, "Rb": 0.0, "U": 0.0}, "lowest_empty_state_shares": {"O": 0.1, "Si": 0.0, "Hf": 0.0, "Rb": 0.0, "U": 0.9}, "threshold_shift_V": -2.688, "largest_force_left_eV_per_angstrom": 0.086, "dopants": {"Rb": {"effective_coordination_number": 6.21, "oxygen_bond_angstrom": 2.887, "share_of_its_oxygens_on_Si": 0.36, "share_of_its_oxygens_on_Hf": 0.58}, "U": {"effective_coordination_number": 3.76, "oxygen_bond_angstrom": 1.952, "share_of_its_oxygens_on_Si": 0.0, "share_of_its_oxygens_on_Hf": 0.67}}, "Si_O_Si_bridges": 46, "oxygens_on_one_Si": 4, "O_O_bonds": 0}, "structure_from_the_learned_potentials": {"cell_angstrom": [10.5, 10.5, 30.0], "elements": "O Si O Si O O Si Si O Si O Si O O O O Si O O O O Si Si O O O Si O O O O O Si O O O O Si O O O O Si O O Si Si Si O O O Si O O Si O O O O O O Si Si O O O O O Si Si Si Si O Hf O O Hf O O O Hf Hf O O O Hf O Hf O Hf O O Hf O O O O Hf O O O O O Hf Hf O O Hf Hf O O Hf Hf O Hf O O Hf O O O O O O O O Hf O Hf O Hf O O O O O O Hf O O O Hf Hf Hf O Rb O O O Rb O O Rb Rb U O O Rb O U Rb", "tags": "00111000011111000101011110011001010101110110101111110011011000000000001111222222211212111121222212111111212122222222212111122221112212121111211111111111111111111", "positions_angstrom": [[10.264, 2.8, 5.529], [2.263, 7.018, 7.074], [4.891, 5.798, 12.89], [6.693, 9.647, 12.107], [3.454, 6.892, 11.069], [3.798, 2.827, 8.319], [10.419, 5.594, 7.569], [8.931, 3.667, 6.038], [3.517, 6.931, 6.071], [6.042, 6.891, 13.409], [6.53, 1.581, 10.32], [3.522, 3.092, 9.881], [7.927, 4.104, 11.625], [4.025, 1.83, 10.794], [2.628, 7.058, 8.654], [5.298, 7.05, 7.894], [6.586, 6.3, 8.487], [8.216, 9.888, 12.636], [7.691, 7.498, 8.552], [8.927, 6.349, 10.61], [1.378, 5.684, 6.89], [9.548, 0.323, 12.482], [5.519, 1.786, 11.585], [9.313, 2.549, 10.073], [0.097, 0.176, 11.204], [4.754, 1.205, 6.377], [3.985, 2.627, 6.714], [8.432, 0.402, 8.761], [10.445, 0.09, 13.789], [5.816, 10.239, 8.348], [1.142, 0.468, 6.159], [6.781, 9.492, 10.511], [9.658, 3.0, 8.599], [5.445, 2.926, 12.695], [2.437, 2.69, 6.166], [2.506, 4.781, 12.308], [10.167, 6.987, 8.346], [7.628, 5.636, 11.227], [4.261, 4.443, 10.453], [5.631, 0.359, 12.414], [7.506, 3.908, 5.252], [1.482, 8.522, 10.611], [7.04, 0.237, 9.377], [3.308, 9.922, 7.469], [0.028, 3.923, 11.999], [5.055, 7.336, 6.307], [0.362, 9.593, 10.003], [9.043, 7.419, 9.401], [6.489, 5.796, 10.062], [9.01, 1.863, 12.543], [9.485, 8.796, 10.022], [3.869, 5.44, 11.692], [1.452, 8.335, 6.566], [1.031, 9.946, 8.566], [2.105, 7.094, 10.174], [1.937, 3.313, 10.225], [5.306, 8.948, 6.084], [1.109, 5.878, 10.493], [5.918, 8.388, 12.787], [5.923, 6.235, 5.442], [10.247, 4.506, 8.751], [1.723, 9.815, 7.144], [6.281, 4.722, 6.013], [6.855, 5.044, 7.502], [4.933, 3.802, 6.085], [8.547, 2.899, 7.421], [9.44, 5.187, 6.348], [0.447, 2.175, 8.014], [0.943, 2.064, 6.445], [4.836, 10.209, 7.042], [1.336, 4.453, 11.224], [9.177, 3.106, 11.542], [2.522, 5.506, 18.757], [9.114, 7.846, 17.82], [0.734, 6.379, 24.685], [0.729, 8.821, 24.746], [9.483, 2.433, 24.324], [2.48, 6.428, 22.726], [4.229, 6.378, 24.683], [2.481, 1.181, 22.742], [2.48, 7.674, 24.315], [0.137, 0.042, 15.756], [4.481, 1.595, 15.405], [9.48, 9.153, 22.933], [2.913, 0.331, 18.658], [5.982, 2.433, 24.324], [3.18, 3.748, 14.554], [2.488, 1.162, 20.611], [5.578, 8.166, 20.322], [2.416, 6.372, 20.626], [5.977, 6.432, 22.725], [0.883, 10.372, 21.127], [0.733, 5.016, 23.208], [2.48, 3.899, 22.927], [7.731, 8.821, 24.748], [0.731, 3.578, 24.743], [4.838, 2.646, 17.698], [9.48, 7.677, 24.317], [9.987, 1.699, 16.552], [4.231, 5.47, 20.971], [2.049, 0.153, 15.855], [2.63, 8.11, 19.927], [9.178, 9.651, 19.053], [7.163, 9.278, 19.624], [4.231, 10.268, 23.224], [9.638, 4.491, 18.745], [9.483, 6.429, 22.729], [10.364, 2.77, 18.287], [7.732, 10.269, 23.227], [5.982, 3.904, 22.929], [7.732, 1.136, 24.701], [2.481, 2.431, 24.324], [0.731, 10.268, 23.225], [9.484, 3.899, 22.925], [7.734, 5.015, 23.206], [0.734, 1.134, 24.701], [4.229, 8.819, 24.744], [9.483, 5.784, 20.224], [4.232, 1.133, 24.7], [8.814, 1.858, 19.108], [0.727, 2.009, 19.871], [7.173, 8.578, 17.635], [8.105, 6.362, 16.94], [5.982, 9.157, 22.937], [7.734, 3.578, 24.739], [5.981, 1.185, 22.742], [5.98, 7.675, 24.315], [7.958, 7.25, 19.85], [9.622, 0.582, 20.424], [6.731, 3.528, 15.274], [4.23, 5.015, 23.208], [2.48, 9.154, 22.933], [3.982, 10.411, 21.066], [9.482, 1.18, 22.743], [0.75, 5.308, 21.099], [7.729, 6.381, 24.679], [7.809, 10.453, 21.128], [3.195, 1.364, 16.963], [10.471, 7.029, 19.015], [2.095, 2.918, 17.442], [4.23, 3.576, 24.74], [6.093, 6.868, 17.065], [4.147, 9.25, 19.256], [6.173, 6.273, 20.575], [6.034, 6.839, 14.983], [4.016, 9.527, 10.243], [7.377, 6.309, 12.68], [4.55, 8.083, 17.614], [3.443, 2.917, 19.996], [9.099, 4.875, 14.922], [5.782, 10.466, 18.935], [10.139, 8.758, 16.35], [2.143, 7.304, 16.695], [6.352, 2.39, 20.392], [3.889, 4.179, 18.421], [7.691, 5.011, 21.08], [5.776, 5.593, 18.723], [7.086, 0.95, 16.748], [4.481, 5.098, 16.568], [4.953, 3.612, 14.865], [2.552, 1.253, 13.214]]}, "structure_after_r2SCAN": {"cell_angstrom": [10.5, 10.5, 30.0], "elements": "O Si O Si O O Si Si O Si O Si O O O O Si O O O O Si Si O O O Si O O O O O Si O O O O Si O O O O Si O O Si Si Si O O O Si O O Si O O O O O O Si Si O O O O O Si Si Si Si O Hf O O Hf O O O Hf Hf O O O Hf O Hf O Hf O O Hf O O O O Hf O O O O O Hf Hf O O Hf Hf O O Hf Hf O Hf O O Hf O O O O O O O O Hf O Hf O Hf O O O O O O Hf O O O Hf Hf Hf O Rb O O O Rb O O Rb Rb U O O Rb O U Rb", "tags": "00111000011111000101011110011001010101110110101111110011011000000000001111222222211212111121222212111111212122222222212111122221112212121111211111111111111111111", "positions_angstrom": [[10.264, 2.8, 5.529], [2.263, 7.018, 7.074], [4.954, 5.8, 12.883], [6.772, 9.581, 12.079], [3.482, 6.876, 11.075], [3.798, 2.827, 8.319], [10.419, 5.594, 7.569], [8.931, 3.667, 6.038], [3.517, 6.931, 6.071], [6.157, 6.816, 13.42], [6.644, 1.506, 10.255], [3.569, 3.075, 9.902], [7.97, 4.038, 11.524], [4.13, 1.796, 10.749], [2.628, 7.058, 8.654], [5.298, 7.05, 7.894], [6.586, 6.3, 8.487], [8.286, 9.873, 12.606], [7.691, 7.498, 8.552], [8.952, 6.31, 10.566], [1.378, 5.684, 6.89], [9.632, 0.29, 12.495], [5.634, 1.723, 11.512], [9.375, 2.481, 10.062], [0.149, 0.167, 11.187], [4.754, 1.205, 6.377], [3.985, 2.627, 6.714], [8.473, 0.299, 8.656], [10.559, -0.008, 13.761], [5.816, 10.239, 8.348], [1.142, 0.468, 6.159], [6.855, 9.42, 10.475], [9.658, 3.0, 8.599], [5.674, 2.86, 12.604], [2.437, 2.69, 6.166], [2.552, 4.779, 12.357], [10.167, 6.987, 8.346], [7.668, 5.579, 11.193], [4.286, 4.43, 10.476], [5.682, 0.281, 12.321], [7.506, 3.908, 5.252], [1.508, 8.494, 10.604], [7.104, 0.159, 9.335], [3.308, 9.922, 7.469], [0.06, 3.902, 11.994], [5.055, 7.336, 6.307], [0.385, 9.57, 10.006], [9.044, 7.415, 9.4], [6.504, 5.777, 10.049], [9.096, 1.834, 12.561], [9.511, 8.771, 10.047], [3.912, 5.432, 11.724], [1.452, 8.335, 6.566], [1.031, 9.946, 8.566], [2.129, 7.061, 10.187], [1.989, 3.264, 10.277], [5.306, 8.948, 6.084], [1.159, 5.827, 10.497], [6.034, 8.328, 12.8], [5.923, 6.235, 5.442], [10.247, 4.506, 8.751], [1.723, 9.815, 7.144], [6.281, 4.722, 6.013], [6.855, 5.044, 7.502], [4.933, 3.802, 6.085], [8.547, 2.899, 7.421], [9.44, 5.187, 6.348], [0.447, 2.175, 8.014], [0.943, 2.064, 6.445], [4.836, 10.209, 7.042], [1.396, 4.418, 11.267], [9.231, 3.059, 11.531], [2.983, 5.109, 18.746], [9.527, 7.521, 17.743], [1.267, 6.025, 24.648], [1.262, 8.467, 24.709], [10.016, 2.079, 24.286], [3.012, 6.074, 22.689], [4.762, 6.024, 24.646], [3.013, 0.827, 22.705], [3.012, 7.32, 24.278], [0.442, -0.21, 15.698], [4.804, 1.196, 15.265], [10.013, 8.799, 22.896], [3.364, -0.048, 18.618], [6.515, 2.079, 24.287], [3.458, 3.341, 14.466], [2.974, 0.8, 20.6], [6.059, 7.802, 20.282], [2.957, 5.994, 20.615], [6.51, 6.078, 22.688], [1.407, 10.01, 21.081], [1.266, 4.662, 23.171], [3.013, 3.545, 22.89], [8.264, 8.467, 24.711], [1.264, 3.224, 24.706], [5.25, 2.285, 17.496], [10.013, 7.323, 24.279], [10.359, 1.441, 16.538], [4.763, 5.075, 20.922], [2.351, -0.124, 15.779], [3.116, 7.727, 19.892], [9.649, 9.305, 19.0], [7.635, 8.942, 19.619], [4.764, 9.914, 23.187], [10.095, 4.158, 18.709], [10.016, 6.075, 22.692], [10.806, 2.433, 18.301], [8.265, 9.915, 23.189], [6.515, 3.55, 22.892], [8.265, 0.782, 24.664], [3.014, 2.077, 24.287], [1.264, 9.914, 23.188], [10.017, 3.545, 22.888], [8.267, 4.661, 23.168], [1.267, 0.78, 24.664], [4.762, 8.465, 24.707], [9.99, 5.48, 20.178], [4.765, 0.779, 24.663], [9.286, 1.513, 19.121], [1.231, 1.651, 19.832], [7.593, 8.27, 17.61], [8.491, 6.078, 16.803], [6.515, 8.803, 22.9], [8.267, 3.224, 24.702], [6.514, 0.831, 22.705], [6.513, 7.321, 24.278], [8.439, 6.91, 19.776], [10.131, 0.21, 20.396], [7.006, 3.176, 15.209], [4.763, 4.661, 23.17], [3.013, 8.8, 22.896], [4.479, 10.069, 21.023], [10.014, 0.826, 22.706], [1.26, 4.989, 21.042], [8.262, 6.027, 24.642], [8.327, 10.098, 21.098], [3.598, 0.964, 16.921], [10.913, 6.672, 18.864], [2.556, 2.544, 17.391], [4.763, 3.222, 24.703], [6.502, 6.62, 17.036], [4.62, 8.901, 19.251], [6.673, 5.911, 20.523], [6.218, 6.725, 14.982], [4.076, 9.464, 10.244], [7.451, 6.226, 12.644], [4.954, 7.813, 17.559], [3.967, 2.549, 19.904], [9.519, 4.252, 15.152], [6.259, 10.131, 18.927], [10.485, 8.505, 16.274], [2.514, 7.0, 16.785], [6.843, 2.048, 20.371], [4.353, 3.809, 18.36], [8.212, 4.677, 21.023], [6.212, 5.284, 18.638], [7.479, 0.616, 16.724], [4.768, 4.745, 16.526], [5.22, 3.236, 14.853], [2.827, 0.864, 13.207]]}, "run_times": ["melt and quench of 2 cells with the learned potential PET-MAD, 64 runs (161 atoms): 2,244 to 7,553 s each on 4 vCPUs (AMD EPYC, Intel Xeon).", "r²SCAN relaxation, 122 runs (161 atoms): 326 to 2,683 s each on 16 vCPUs (AMD EPYC, Intel Xeon).", "HSE06 single point, 2 runs (161 atoms): 611 to 837 s each on 16 vCPUs (AMD EPYC)."]}